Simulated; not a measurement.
{"formula": "CaYAu2", "space_group": "P4/mmm", "property": "orbital make-up of the electronic states", "method": {"name": "r²SCAN, with Löwdin's projections of the states", "program": "our DFT code", "known_error": "In our tests on 61 crystals, our DFT code and VASP agreed within 0.05 eV on a centre and 1 point on a share nine times in ten, but another choice of orbitals often changes a share by 10 to 60% of itself, and typically moves a centre by 0.1 eV, or by 0.3 for an early metal's d and 0.7 for a metal's p."}, "notes": ["Our DFT code projects the states on free atoms' orbitals, made orthogonal by Löwdin's method, and our own script averages over energy, so counts and shares are approximate.", "A shell's centre is the mean energy of the middle 80% of its filled states, over all its element's atoms, and its marks are the means around their 10% and 90% points. Its count includes its share of the bonds, so a formally empty shell has one too.", "Energies are from the Fermi level, and states are counted down to −12 eV, or −17 for Y 4d. A shell may have gaps between its marks, so its centre is a mean and needn't be a level. Weight in a distant band can pull a mark far out, and the centre too.", "Densities of states are of both spins, and are converged to about 5%, except beside narrow peaks and in dips. Those at the Fermi level are averaged over about 0.1 eV, so beside a steep edge they take in its tail.", "The rest of the states lies in shells that aren't named, such as most elements' outer s, or in no orbital, as between the atoms. Most metals' empty p shells aren't projected on, so their neighbours' counts and shares take in part of that weight.", "The empty d shell of Ca is projected on for the shares, and not for the counts.", "The d shells of Ca and Y are wide enough to take in part of the neighbours' states, so their weight in the filled states and at the Fermi level can be too high.", "These states are calculated without spin–orbit coupling, which would split Au 5d."], "caution": "The crystal's structure or ground state is in some doubt; see the notes after the results.", "values": {"filled_shells": {"Y 4d": {"electrons_per_atom": 2.3, "centre_eV": -2.4, "lower_mark_eV": -5.5, "upper_mark_eV": -0.2}, "Au 5d": {"electrons_per_atom": 9.7, "centre_eV": -4.85, "lower_mark_eV": -5.4, "upper_mark_eV": -4.1}}, "states_at_the_fermi_level_per_eV_per_atom": 0.63, "mean_states_per_eV_per_atom_in_ranges_from_the_fermi_level": {"−1.5 to 0 eV": 0.45, "−0.3 to 0 eV": 0.65, "0 to 0.3 eV": 0.64, "0 to 1.5 eV": 0.65}, "shares_at_the_fermi_level_percent": {"Y 4d": 39, "Ca 3d": 16, "Au 5d": 6, "the rest": 39}, "states_at_the_fermi_level_per_eV_per_atom_of_its_element": {"Ca 3d": 0.39, "Y 4d": 0.99, "Au 5d": 0.08}}, "structure": {"cell": {"a": 5.103, "c": 3.539}, "sites": [["Ca", "1a", 0, 0, 0], ["Y", "1c", 0.5, 0.5, 0], ["Au", "2e", 0, 0.5, 0.5]], "relaxed_in": "r²SCAN", "starting_structure": "a calculated one from the Alexandria database"}, "ground_state": {"method": "r²SCAN", "program": "our DFT code", "energy_above_hull_meV_per_atom": 37, "magnetic_order": "none"}, "notes_on_the_results": {"notes": ["Within 1.5 eV of the Fermi level the density of states, per eV and atom and averaged over about 0.1 eV, is highest (1.18) at +1.40 eV. Within 1.5 eV of the Fermi level it is lowest (0.15) at the lower end of that range.", "The remaining notes are on the crystal's structure and ground state.", "Another structure of this formula, one from Alexandria in space group P4/mmm too but with its atoms arranged differently, lies 6 meV per atom below the crystal."]}, "run_times": {"this_property": ["Our DFT code, r²SCAN single point with density of states, 2 runs (4 atoms, 490 k-points, 3,211-point k-mesh for the density of states): 31 to 33 s each on 4 vCPUs (Intel Xeon).", "Of these, the runs added for the analysis of the shells (methods run: r²SCAN) used 2.2 vCPU-minutes.", "Of these, the runs added for the analysis of the Fermi level (methods run: r²SCAN) used 2.1 vCPU-minutes.", "A calculation may also rest on runs that weren't added for it."]}}